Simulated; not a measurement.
{"formula": "Tl3O(OH)", "space_group": "C2/m", "property": "electric field gradients and quadrupole couplings", "method": {"name": "r²SCAN+rVV10", "program": "dft", "known_error": "In our tests on 74 crystals, 83 quadrupole couplings of various elements lay typically 10% from the measured ones, and within 25% four times in five, though small ones can be far off."}, "notes": ["The gradients are for atoms at rest. Vzz is the tensor's principal value of largest size. A coupling is the size of eQVzz/h, for the isotope's tabulated quadrupole moment Q (Stone, IAEA, INDC(NDS)-0833, 2021). A site's number counts its element's sites in the structure's order.", "Spin–orbit coupling is left out, which can move the gradients at and beside Tl. In our tests it moved some heavy elements' by next to nothing, and Bi's in Bi₂Se₃ by over half.", "We haven't compared a gradient at Tl1, Tl2 and Tl3 with measurement, so the known error doesn't cover it.", "Our tests had no ²H. Where water or a CH₃, NH₃ or NH₄ group turns, a measured coupling is an average, and can be far smaller."], "caution": "Some of these results are doubtful; see the notes after them.", "structure": {"cell": {"a": 21.608, "b": 3.536, "c": 6.962, "beta": 111.46}, "sites": [["Tl", "4i", 0.071, 0, 0.1862], ["Tl", "4i", 0.2347, 0, 0.2289], ["Tl", "4i", 0.4252, 0, 0.2836], ["O", "4i", 0.197, 0, 0.5378], ["O", "4i", 0.4613, 0, 0.6466], ["H", "4i", 0.1577, 0, 0.5729]], "relaxed_in": "r²SCAN+rVV10", "starting_structure": "a calculated one from the Alexandria database"}, "values": {"sites": {"Tl1": {"Vzz_1e21_V_per_m2": 34.0, "asymmetry": 0.31}, "Tl2": {"Vzz_1e21_V_per_m2": -19.1, "asymmetry": 0.89}, "Tl3": {"Vzz_1e21_V_per_m2": 42.6, "asymmetry": 0.83}, "O1": {"Vzz_1e21_V_per_m2": 12.5, "asymmetry": 0.2, "Vzz_axis": "towards a neighbouring H", "isotope": "17O", "quadrupole_coupling_size_MHz": 7.74, "highest_NQR_line_MHz": 2.31}, "O2": {"Vzz_1e21_V_per_m2": -1.26, "asymmetry": 0.65, "Vzz_axis": "towards a neighbouring Tl", "isotope": "17O", "quadrupole_coupling_size_MHz": 0.783, "highest_NQR_line_MHz": 0.22}, "H": {"Vzz_1e21_V_per_m2": 4.47, "asymmetry": 0.03, "isotope": "2H", "quadrupole_coupling_size_MHz": 0.309, "highest_NQR_line_MHz": 0.234}}}, "ground_state": {"method": "r²SCAN+rVV10", "program": "dft", "energy_above_hull_meV_per_atom": 62, "magnetic_order": "none"}, "notes_on_the_results": {"notes": ["By Löwdin's projections, O1's p orbital along the axis of Vzz holds 1.45 electrons, and the two across it 1.76 each on average; O2's p orbital along the axis of Vzz holds 1.65 electrons, and the two across it 1.63 each on average. These counts move charge from anions to cations, so they compare only between sites with like neighbours, and to about 0.03 electron. In our tests such counts followed large changes of a gradient, but not always those of about 10%.", "Where the asymmetry is near 1, Vzz's sign and axis say little.", "The remaining notes are on the crystal's structure and ground state.", "At its size, the gap in r²SCAN+rVV10 is typically 20 to 40% too narrow, by our tests, and can be under half the real one."]}, "run_times": {"this_property": ["r²SCAN+rVV10 single point with electric field gradients (12 atoms, 192 k-points): 13 s on 16 vCPUs (Intel Xeon).", "r²SCAN+rVV10 single point (12 atoms, 192 k-points): 15 s on 16 vCPUs (Intel Xeon).", "Together these used 7.5 vCPU-minutes."]}}